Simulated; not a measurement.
{"formula": "Ga7AlSb8", "space_group": "F-43m", "property": "band gap under pressure", "method": {"name": "r²SCAN+rVV10, from cells of slightly less and more volume with the shape and atoms relaxed, at 0 K", "program": "dft", "known_error": "In our tests of r²SCAN on nine mostly stiff crystals without moments, the gap's dE/d ln V was on average 1.0 eV from the measured one and its dE/dP 7 meV per GPa, though a soft crystal's error per GPa can be many times that."}, "notes": ["The slopes leave out spin–orbit coupling, which can change them.", "The remaining notes are on the crystal's structure and ground state.", "Without spin–orbit coupling, a narrow gap in r²SCAN+rVV10 of a compound of Sb, Te, Hg or Tl can be too wide as well as too narrow.", "With spin–orbit coupling a gap in r²SCAN+rVV10 is usually too narrow, so it needn't be nearer the real one than the gap without."], "values": {"gap_slope_with_pressure_meV_per_GPa": 118, "gap_slope_with_log_volume_eV": -6.66, "least_direct_gap_slope_with_log_volume_eV": null, "hydrostatic_bulk_modulus_GPa": 56.2}, "structure": {"cell": {"a": 12.222}, "sites": [["Ga", "4a", 0, 0, 0], ["Ga", "24g", 0.0002, 0.25, 0.25], ["Al", "4b", 0.5, 0.5, 0.5], ["Sb", "16e", 0.3746, 0.3746, 0.3746], ["Sb", "16e", 0.875, 0.875, 0.875]], "relaxed_in": "r²SCAN+rVV10", "starting_structure": "an ordered model of a disordered alloy, made by putting other elements into a structure from the Materials Project or the Crystallography Open Database and relaxing it with the learned potential PET-OMat"}, "ground_state": {"method": "r²SCAN+rVV10", "program": "dft", "energy_above_hull_meV_per_atom": 1, "band_gap_eV": 0.58, "band_gap_with_spin_orbit_eV": 0.37, "magnetic_order": "none"}, "notes_on_the_results": {"notes": ["With 2% less and more volume (steps of 0.02 in ln V), and the shape and atoms relaxed, the pressure changes by +1.18 and −1.07 GPa, which is a bulk modulus of 56.2 GPa.", "The r²SCAN+rVV10 gap changes by +132 meV when squeezed and by −134 meV when stretched, so dE/d ln V is −6.66 eV and dE/dP is 118.5 meV per GPa.", "The least direct gap is given no slope, since the cell folds the bands of a smaller one."]}, "run_times": {"this_property": ["r²SCAN+rVV10 relaxation in a fixed cell, 3 runs (16 atoms, 5×5×5 k-mesh): from 13 s (3 steps) to 15 s (2 steps) on 16 vCPUs (AMD EPYC), summing to 42 s.", "r²SCAN+rVV10 single point with band energies, 3 runs (16 atoms, 4×4×4 k-mesh, bands at 8 k-points): 11 to 18 s each on 4 vCPUs (AMD EPYC), summing to 41 s.", "Together these used 14 vCPU-minutes."]}}